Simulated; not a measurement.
{"formula": "Ba2V2Te2O11", "space_group": "P2_1/m", "property": "orbital make-up of the electronic states", "method": {"name": "r²SCAN, with Löwdin's projections of the states", "program": "our DFT code", "known_error": "In our tests on 61 crystals, our DFT code and VASP agreed within 0.05 eV on a centre and 1 point on a share nine times in ten, but another choice of orbitals often changes a share by 10 to 60% of itself, and typically moves a centre by 0.1 eV, or by 0.3 for an early metal's d and 0.7 for a metal's p."}, "notes": ["Our DFT code projects the states on free atoms' orbitals, made orthogonal by Löwdin's method, and our own script averages over energy, so counts and shares are approximate.", "A shell's centre is the mean energy of the middle 80% of its filled states, over all its element's atoms, and its marks are the means around their 10% and 90% points. Its count includes its share of the bonds, so a formally empty shell has one too.", "What a shell has below the lowest energy that is counted, as in the 2s bands of N, O and F, is left out, so its count can be short.", "Energies are from the valence-band top, and states are counted down to −12 eV, or −17 for Ba 5p and Te 5s. A shell may have gaps between its marks, so its centre is a mean and needn't be a level. Weight in a distant band can pull a mark far out, and the centre too.", "The shares of the highest filled and the lowest empty state are means over any states that are degenerate with them. Those within 0.3 eV can differ, since a flatter band nearby can outweigh that state.", "The rest of the states lies in shells that aren't named, such as most elements' outer s, or in no orbital, as between the atoms. Most metals' empty p shells aren't projected on, so their neighbours' counts and shares take in part of that weight.", "The empty d shell of Ba is projected on for the shares, and not for the counts.", "The d shell of Ba is wide enough to take in part of the neighbours' states, so its weight in the filled states can be too high.", "These states are calculated without spin–orbit coupling, which would split Ba 5p and Te 5p.", "The remaining notes are on the crystal's structure and ground state.", "In our tests on thirteen oxides of pentavalent V, the gap in r²SCAN was from 13% narrower than the measured one to 30% wider, and more often wider."], "values": {"filled_shells": {"Ba 5p": {"electrons_per_atom": 5.9, "centre_eV": -10.29, "lower_mark_eV": -10.5, "upper_mark_eV": -9.5}, "V 3d": {"electrons_per_atom": 3.0, "centre_eV": -2.95, "lower_mark_eV": -4.4, "upper_mark_eV": -1.7}, "Te 5s": {"electrons_per_atom": 1.4, "centre_eV": -7.8, "lower_mark_eV": -10.5, "upper_mark_eV": -0.5}, "Te 5p": {"electrons_per_atom": 1.8, "centre_eV": -4.14, "lower_mark_eV": -5.8, "upper_mark_eV": -0.8}, "O 2p": {"electrons_per_atom": 4.9, "centre_eV": -2.17, "lower_mark_eV": -4.8, "upper_mark_eV": -0.6}}, "shares_within_0.3_eV_of_the_valence_band_top_percent": {"O 2p": 76, "Te 5s": 10, "Te 5p": 9, "V 3d": 2, "Ba 5d": 1, "the rest": 2}, "shares_within_0.3_eV_of_the_conduction_band_bottom_percent": {"V 3d": 64, "O 2p": 24, "Te 5p": 6, "Ba 5d": 2, "the rest": 4}, "shares_of_the_highest_filled_state_percent": {"O 2p": 74, "Te 5s": 12, "Te 5p": 11, "the rest": 2}, "shares_of_the_lowest_empty_state_percent": {"V 3d": 61, "O 2p": 22, "Te 5p": 10, "Ba 5d": 2, "the rest": 5}}, "structure": {"cell": {"a": 7.525, "b": 7.684, "c": 9.629, "beta": 93.81}, "sites": [["Ba", "2e", 0.1313, 0.25, 0.3556], ["Ba", "2e", 0.8662, 0.25, 0.9275], ["V", "2e", 0.3887, 0.25, 0.0754], ["V", "2e", 0.6854, 0.25, 0.5131], ["Te", "4f", 0.289, 0.0359, 0.7382], ["O", "2e", 0.1959, 0.25, 0.6464], ["O", "2e", 0.3385, 0.25, 0.8896], ["O", "2e", 0.4846, 0.25, 0.4346], ["O", "2e", 0.6145, 0.25, 0.1175], ["O", "2e", 0.6787, 0.25, 0.6832], ["O", "4f", 0.082, 0.5195, 0.8195], ["O", "4f", 0.1949, 0.5676, 0.5507], ["O", "4f", 0.2957, 0.0751, 0.1422]], "relaxed_in": "r²SCAN", "starting_structure": "a measured one from the Crystallography Open Database"}, "ground_state": {"method": "r²SCAN", "program": "our DFT code", "energy_above_hull_meV_per_atom": 2, "magnetic_order": "none"}, "notes_on_the_results": {"notes": ["The highest energy at which Ba 5p holds most of the states is −10.15 eV, and the next band begins 0.10 eV above that."]}, "run_times": {"this_property": ["Our DFT code, r²SCAN single point with density of states, 2 runs (34 atoms, 48 k-points, 384-point k-mesh for the density of states): 1.7 to 2.2 min each on 16 vCPUs (AMD EPYC).", "Of these, the runs added for the analysis of the shells (methods run: r²SCAN) used 35 vCPU-minutes.", "Of these, the runs added for the analysis of the band edges (methods run: r²SCAN) used 27 vCPU-minutes.", "A calculation may also rest on runs that weren't added for it."]}}